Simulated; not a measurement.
{"formula": "KYCuBr6", "space_group": "C2", "property": "band gap", "method": {"name": "HSE06, without phonons or spin–orbit coupling", "program": "dft", "known_error": "In our tests on 44 magnetic insulators of 3d metals, HSE06 missed the measured gap, mostly an edge of absorption, by 0.7 eV on average, and was usually too wide."}, "notes": ["Whether the gap is direct is judged in the zone of the magnetic cell, which is twice as large as the crystal's primitive cell and folds its bands.", "The remaining notes are on the crystal's structure and ground state.", "r²SCAN+rVV10 can choose the wrong magnetic order, or give one to a crystal that really has none."], "caution": "The crystal's structure or ground state is in some doubt; see the notes after the results.", "structure": {"cell": {"a": 7.339, "b": 11.4, "c": 7.031, "beta": 95.99}, "sites": [["K", "2a", 0, 0, 0], ["Y", "2b", 0, 0.6605, 0.5], ["Cu", "2b", 0, 0.3112, 0.5], ["Br", "4c", 0.1216, 0.4629, 0.7239], ["Br", "4c", 0.1781, 0.1616, 0.6891], ["Br", "4c", 0.1924, 0.7966, 0.7654]], "relaxed_in": "r²SCAN+rVV10", "starting_structure": "a calculated one from the Alexandria database"}, "values": {"band_gap_eV": 2.24, "gap_type": "indirect", "least_direct_gap_eV": 2.32, "sizes_of_the_largest_moments_within_atomic_spheres_μB": {"Cu": 0.59}}, "ground_state": {"method": "r²SCAN+rVV10", "program": "dft", "energy_above_hull_meV_per_atom": 56, "band_gap_eV": 0.98, "magnetic_order": "antiferromagnetic", "kind_of_order_is_decided_in_this_method": false}, "notes_on_the_results": {"notes": ["The remaining notes are on the crystal's structure and ground state.", "The magnetic order is undecided, since the lowest states are too close to rank with confidence.", "The gap depends on the order: in r²SCAN+rVV10 and on the same k-points, another state, with a net moment of 1.0 μB per formula unit, has a gap that is 0.13 eV narrower."]}, "run_times": {"this_property": ["HSE06 single point with band energies (18 atoms, 12 k-points, bands at 6 k-points, spin-polarised): 1.7 min on 16 vCPUs (Intel Xeon)."]}}